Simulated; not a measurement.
{"formula": "Y2IrTe", "space_group": "R3m", "property": "relaxed structure and formation energy", "method": {"name": "r²SCAN+rVV10", "program": "our DFT code"}, "notes": ["A learned potential took the relaxation's first steps, and DFT finished it. No distortion of lower symmetry was looked for, except any that an order of spins or orbitals brings, so the crystal may be unstable against one.", "The values with spin–orbit coupling rest on a further run, with no atom moved. All the others leave it out. In our tests on six compounds, our DFT code and VASP differed by 0.01 eV per atom on average in the coupling's effect on the formation energy.", "The hull is built from a list of measured and predicted phases of these elements, in the same method. Most of those were relaxed by a learned potential and then loosely by DFT, which in a few left the potential's cell as it was.", "In our tests the cohesive energies of 22 transition metals missed by 0.4 eV per atom on average, and a compound carries its elements' errors in proportion.", "The states at the Fermi level are averaged over about 0.1 eV.", "A label such as Y1 counts that element's sites, in the structure's order.", "The formation energy is relative to hcp Y (ferromagnetic in r²SCAN+rVV10, unlike the real metal; the moments lower that metal by about 40 meV per Y atom), fcc Ir and trigonal Te.", "Our list of phases has no other structure of this formula, so none was compared."], "values": {"formation_energy_eV_per_atom": -1.146, "energy_above_hull_meV_per_atom": 107, "cohesive_energy_eV_per_atom": 5.84, "band_gap_eV": 0.0, "states_at_fermi_level_per_eV_per_atom": 0.64, "unenhanced_sommerfeld_coefficient_mJ_per_K2_per_mol_of_atoms": 1.51, "density_g_per_cm3": 7.83, "volume_Å3_per_atom": 26.39, "magnetic_order": "none", "formation_energy_with_spin_orbit_eV_per_atom": -1.114, "band_gap_with_spin_orbit_eV": 0.0, "states_at_fermi_level_with_spin_orbit_per_eV_per_atom": 0.63, "dimensions_of_bonding": 3, "is_polar": true, "nearest_neighbours_Å": {"Y–Ir": 2.79, "Y–Te": 3.16}, "neighbours": {"Y1": "3 Ir at 2.82 Å and 3 Te at 3.19 Å", "Y2": "3 Ir at 2.79 Å and 3 Te at 3.16 Å", "Ir": "6 Y (3 at 2.79 and 3 at 2.82 Å) [octahedron, angles 85 to 96°]", "Te": "6 Y (3 at 3.16 and 3 at 3.19 Å) [TeY₆ trigonal prism]"}, "shortest_distances_of_other_pairs_Å": {"Y–Y": 3.79}, "lowest_mixture_of_other_formulas": [{"formula": "Y6IrTe5", "space_group": "C2/m", "share_of_atoms": 0.6, "formation_energy_eV_per_atom": -1.528, "structure_is_by_analogy": true}, {"formula": "YIr", "space_group": "Pm-3m", "share_of_atoms": 0.4, "formation_energy_eV_per_atom": -0.84, "structure_is_from": "the Materials Project"}], "energy_above_that_mixture_meV_per_atom": 107}, "structure": {"cell": {"a": 4.13, "c": 21.439}, "sites": [["Y", "3a", 0, 0, 0], ["Y", "3a", 0, 0, 0.1957], ["Ir", "3a", 0, 0, 0.5962], ["Te", "3a", 0, 0, 0.4322]], "relaxed_in": "r²SCAN+rVV10", "before_relaxation": {"source": "a calculated one from the Alexandria database", "space_group": "R3m", "cell": {"a": 4.17, "c": 21.55}, "sites": [["Y", "3a", 0, 0, 0], ["Y", "3a", 0, 0, 0.1954], ["Ir", "3a", 0, 0, 0.596], ["Te", "3a", 0, 0, 0.4321]]}}, "notes_on_the_results": {"notes": ["Through its 3 Te, each Y shares a face with 1 Y, and corners with 12 Y (Y–Te–Y 81 to 136°). That count leaves out Ir.", "Weak moments appear on a coarse mesh of k-points, but not on the finest."], "on_the_method": {"known_error": "On compounds with a large volume per atom in our tests, it missed measured formation enthalpies by 0.06 eV per atom and volumes by 1.7% on average. Its competing phases and elements may have used any of our builds. Put on one zero, their energies agreed within 0.13 meV per atom in nine of ten, but about one magnetic run in fifty ended in another state."}}, "run_times": {"relaxation_and_ground_state": ["The learned potential PET-MAD, first guess at the structure, which DFT may not use (4 atoms): 10 s on 4 vCPUs (AMD EPYC).", "Our DFT code, r²SCAN+rVV10 single point, 4 runs (4 atoms): from 5 s (338 k-points, light settings) to 9 s (338 k-points, spin-polarised, light settings) on 4 vCPUs (AMD EPYC), summing to 28 s.", "Our DFT code, r²SCAN+rVV10 relaxation, 2 runs (4 atoms, spin-polarised, 5 steps): 10 s (392 k-points) and 42 s (2,048 k-points) on 16 vCPUs (AMD EPYC).", "Our DFT code, r²SCAN+rVV10 single point with band energies (4 atoms, 500 k-points, bands at 213 k-points): 39 s on 4 vCPUs (Intel Xeon).", "Our DFT code, r²SCAN+rVV10 single point with density of states (4 atoms, 1,372 k-points): 16 s on 4 vCPUs (AMD EPYC).", "Our DFT code, r²SCAN+rVV10+SOC single point with density of states (4 atoms, 1,372 k-points): 24 s on 16 vCPUs (AMD EPYC).", "Together these used 26 vCPU-minutes."]}}